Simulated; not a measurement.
{"material": "P-3m1 Ta₂C(0001) on I4/mmm MoSi₂(001)", "family": "joints between two conductors", "design": {"substrate": "MoSi2", "film": "Ta2C", "fit": 1}, "method": "One abrupt interface between two stoichiometric slabs in vacuum, at 0 K, with the film strained to the substrate. Each crystal was relaxed beforehand in r²SCAN+rVV10 in VASP. The learned potential PET-MAD ranked its faces and endings, and with D3 chose the arrangement, and but for a ferromagnet set the film's thinning and inner displacements and each slab's far face, which DFT holds as they are. r²SCAN+rVV10 in our DFT code (PAW, 480 eV, dipole correction) relaxed up to 6 Å on each side of the interface, and the same atoms of each slab alone, for up to three pairs of endings. The values are those of the pair with the highest work of separation less what its two cuts cost in the potential.", "check_against_measurements": {"summary": "The works were compared with published values for 30 pairs. The 6 pairs of solid elements, whose values rest on estimated surface energies, were 0.27 J/m² off (root mean square), but the 24 of a metal on a carbide, nitride or boride, mostly measured as liquid drops and then raised by 28% (the median by which the solid metals' calculated surface energies exceed their liquids' measured surface tensions), were 1.3 J/m² too high on average, and their differences hardly beat predicting none (1.15 against 1.26 J/m²). The work functions of 41 faces, nearly all of elements, were 0.31 eV off, and 0.11 eV too low on average. Works between other compounds, and the distance, are unchecked. About a fifth of the library was added after this comparison: most of its magnets, ordered alloys and semimetals, every crystal of over 24 atoms, and those with Pr, Nd or a noble gas.", "properties": {"work of separation": {"bar": "missed, with an error in a change of 1.18 J/m², against a bar of 0.45 and 1.44 for predicting no change", "least_change_taken_as_resolved": "1.45 J/m²"}, "contact potential": {"bar": "missed, with an error in a change of 0.41 eV, against a bar of 0.30 and 0.82 for predicting no change", "least_change_taken_as_resolved": "0.45 eV"}}}, "warnings": ["Nothing tests whether the two crystals would react, or whether this interface could be grown. Other faces, endings or oxygen contents can give very different values."], "substrate": {"formula": "MoSi2", "space_group": "I4/mmm", "lattice_lengths_A": [3.198, 3.198, 7.817], "face": "(001)", "cells_in_the_ending": 1, "outer_planes_before_relaxing": "Si, Mo at 1.3 Å, Si at 2.6 Å", "bare_work_function_eV": 4.57}, "film": {"formula": "Ta2C", "space_group": "P-3m1", "lattice_lengths_A": [3.103, 3.103, 4.935], "face": "(0001)", "cells_in_the_ending": 1, "outer_planes_before_relaxing": "Ta, C at 1.3 Å, Ta at 2.5 Å", "bare_work_function_eV": 5.04}, "fit": "6 cells of Ta₂C(0001) on 5 of MoSi₂(001), with [11-20] along [100], in 51.1 Å² and 99 atoms; the film is strained by +3.1% and −0.8% in the plane and −0.6% along its normal", "values": {"work_of_separation_J_per_m2": 4.88, "shortest_distance_across_A": 2.4, "contact_potential_eV": 0.47}, "standard_errors": {}, "definitions": {"work_of_separation_J_per_m2": "The energy to part the interface into two relaxed slabs, with the film still strained.", "shortest_distance_across_A": "The shortest distance between an atom of the substrate and one of the film.", "contact_potential_eV": "The film's work function less the substrate's, on the bare faces that join."}, "search": ["the learned potential PET-MAD, with D3's dispersion, relaxed 32 placings, and has a work of separation of 5.00 J/m² for this one", "MoSi₂ ends, before relaxing and in one cell of its face, in Si, Mo at 1.3 Å, Si at 2.6 Å", "Ta₂C ends, before relaxing and in one cell of its face, in Ta, C at 1.3 Å, Ta at 2.5 Å"], "other_endings": [], "bonding": "shortest distance across 2.40 Å (Ta–Si, the film's atom first); contacts within 1.17 times their covalent radii and 0.7 Å of both atoms' shortest: Ta–Si 27.4 per nm² at 2.40–3.03 Å, Ta–Mo 3.9 per nm² at 3.29–3.31 Å", "structure": {"cell_A": [[3.198, 0.0, 0.0], [0.0, 15.99, 0.0], [0.0, 0.0, 38.4]], "symbols": "Si Mo Si Si Mo Si Si Mo Si Si Mo Si Si Mo Si Si Mo Si Si Mo Si Si Mo Si Si Mo Si Si Mo Si Si Mo Si Si Mo Si Si Mo Si Si Mo Si Si Mo Si Ta C Ta Ta C Ta Ta C Ta Ta C Ta Ta C Ta Ta C Ta Ta C Ta Ta C Ta Ta C Ta Ta C Ta Ta C Ta Ta C Ta Ta C Ta Ta C Ta Ta C Ta Ta C Ta Ta C Ta Ta C Ta", "substrate_atoms": 45, "positions_from_the_learned_potential_A": [[1.6, 1.6, 7.0], [3.2, 15.99, 8.24], [1.6, 1.6, 9.49], [3.2, 3.2, 10.8], [1.6, 1.6, 12.07], [3.2, 15.98, 13.4], [1.6, 1.6, 14.66], [3.2, 0.06, 16.07], [1.6, 2.06, 17.13], [1.6, 4.79, 7.0], [3.2, 3.2, 8.24], [1.6, 4.8, 9.49], [3.2, 6.4, 10.8], [1.6, 4.8, 12.07], [0.0, 3.2, 13.32], [1.6, 4.87, 14.6], [0.0, 3.28, 15.79], [1.6, 4.67, 17.13], [1.6, 7.99, 7.0], [3.2, 6.39, 8.24], [1.6, 7.99, 9.49], [3.2, 9.59, 10.8], [1.6, 7.99, 12.07], [3.2, 6.4, 13.34], [1.6, 7.92, 14.6], [3.2, 6.39, 15.94], [1.6, 8.12, 17.11], [1.6, 11.19, 7.0], [3.2, 9.59, 8.24], [1.6, 11.19, 9.49], [3.2, 12.79, 10.8], [1.6, 11.19, 12.07], [3.2, 9.59, 13.32], [1.6, 11.21, 14.67], [3.2, 9.52, 15.79], [1.6, 10.69, 17.16], [1.6, 14.39, 7.0], [3.2, 12.79, 8.24], [1.6, 14.39, 9.49], [3.2, 0.0, 10.8], [1.6, 14.39, 12.07], [3.2, 12.8, 13.41], [1.6, 14.38, 14.79], [3.2, 12.74, 16.09], [1.6, 14.42, 17.25], [1.6, 15.37, 31.4], [3.2, 0.27, 30.16], [3.2, 14.48, 28.94], [1.6, 15.34, 26.52], [3.19, 0.24, 25.28], [3.19, 14.46, 24.04], [1.6, 15.32, 21.72], [3.19, 0.2, 20.5], [3.2, 14.41, 19.25], [3.2, 12.7, 31.4], [1.6, 13.6, 30.16], [1.6, 11.82, 28.94], [3.19, 12.68, 26.52], [1.59, 13.57, 25.28], [1.59, 11.79, 24.04], [3.19, 12.64, 21.71], [1.6, 13.58, 20.55], [1.59, 11.92, 19.24], [1.6, 10.04, 31.4], [3.2, 10.93, 30.16], [3.2, 9.15, 28.94], [1.6, 10.01, 26.52], [3.19, 10.9, 25.28], [3.19, 9.13, 24.04], [1.6, 9.99, 21.6], [3.2, 10.92, 20.38], [3.2, 9.18, 19.09], [3.2, 7.37, 31.4], [1.6, 8.27, 30.16], [1.6, 6.49, 28.94], [3.19, 7.35, 26.52], [1.59, 8.24, 25.28], [1.59, 6.46, 24.04], [3.19, 7.32, 21.55], [1.6, 8.24, 20.35], [1.6, 6.44, 19.07], [1.6, 4.71, 31.4], [3.2, 5.6, 30.16], [3.2, 3.82, 28.94], [1.6, 4.68, 26.52], [3.19, 5.57, 25.28], [3.19, 3.8, 24.04], [1.6, 4.66, 21.55], [3.2, 5.51, 20.28], [3.2, 3.65, 19.09], [3.2, 2.04, 31.4], [1.6, 2.94, 30.16], [1.6, 1.16, 28.94], [3.19, 2.02, 26.52], [1.59, 2.91, 25.28], [1.59, 1.13, 24.04], [3.2, 2.02, 21.64], [1.6, 2.82, 20.38], [1.59, 0.94, 19.25]], "relaxed_positions_A": [[1.6, 1.6, 7.0], [3.2, 15.99, 8.24], [1.6, 1.6, 9.49], [3.2, 3.2, 10.8], [1.6, 1.6, 12.07], [3.2, 15.98, 13.4], [1.6, 1.59, 14.68], [3.2, 0.06, 16.1], [1.6, 2.01, 17.15], [1.6, 4.79, 7.0], [3.2, 3.2, 8.24], [1.6, 4.8, 9.49], [3.2, 6.4, 10.8], [1.6, 4.8, 12.07], [-0.0, 3.2, 13.32], [1.6, 4.86, 14.64], [-0.0, 3.28, 15.84], [1.6, 4.67, 17.18], [1.6, 7.99, 7.0], [3.2, 6.39, 8.24], [1.6, 7.99, 9.49], [3.2, 9.59, 10.8], [1.6, 7.99, 12.07], [3.2, 6.39, 13.34], [1.6, 7.92, 14.63], [3.2, 6.4, 16.02], [1.6, 8.12, 17.14], [1.6, 11.19, 7.0], [3.2, 9.59, 8.24], [1.6, 11.19, 9.49], [3.2, 12.79, 10.8], [1.6, 11.19, 12.07], [3.2, 9.59, 13.32], [1.6, 11.22, 14.7], [3.2, 9.52, 15.83], [1.6, 10.73, 17.18], [1.6, 14.39, 7.0], [3.2, 12.79, 8.24], [1.6, 14.39, 9.49], [3.2, 0.0, 10.8], [1.6, 14.39, 12.07], [3.2, 12.8, 13.4], [1.6, 14.39, 14.82], [3.2, 12.72, 16.18], [1.6, 14.44, 17.3], [1.6, 15.39, 31.47], [3.2, 0.3, 30.23], [3.2, 14.5, 29.0], [1.6, 15.37, 26.59], [3.2, 0.27, 25.35], [3.2, 14.48, 24.11], [1.6, 15.33, 21.76], [3.2, 0.2, 20.55], [3.2, 14.41, 19.32], [3.2, 12.73, 31.47], [1.6, 13.62, 30.23], [1.6, 11.84, 29.0], [3.2, 12.7, 26.59], [1.6, 13.59, 25.35], [1.6, 11.81, 24.11], [3.2, 12.64, 21.74], [1.6, 13.59, 20.61], [1.6, 11.94, 19.27], [1.6, 10.06, 31.47], [3.2, 10.96, 30.23], [3.2, 9.17, 29.0], [1.6, 10.04, 26.59], [3.2, 10.93, 25.35], [3.2, 9.15, 24.11], [1.6, 10.01, 21.66], [3.2, 10.91, 20.42], [3.2, 9.19, 19.1], [3.2, 7.4, 31.47], [1.6, 8.29, 30.23], [1.6, 6.51, 29.0], [3.2, 7.37, 26.59], [1.6, 8.26, 25.35], [1.6, 6.48, 24.11], [3.2, 7.34, 21.59], [1.6, 8.26, 20.4], [1.6, 6.44, 19.12], [1.6, 4.73, 31.47], [3.2, 5.63, 30.23], [3.2, 3.84, 29.0], [1.6, 4.71, 26.59], [3.2, 5.6, 25.35], [3.2, 3.82, 24.11], [1.6, 4.68, 21.6], [3.2, 5.5, 20.33], [3.2, 3.65, 19.13], [3.2, 2.07, 31.47], [1.6, 2.96, 30.23], [1.6, 1.18, 29.0], [3.2, 2.04, 26.59], [1.6, 2.93, 25.35], [1.6, 1.15, 24.11], [3.2, 2.02, 21.68], [1.6, 2.84, 20.45], [1.6, 0.94, 19.31]], "largest_force_eV_per_A": 0.057}, "run_times": ["structure search with the learned potential PET-MAD and D3 (99 atoms): 128 s on 16 vCPUs (AMD EPYC).", "r²SCAN+rVV10 relaxation of a slab in our DFT code, 3 runs (45 to 99 atoms): 37 to 209 s each on 16 vCPUs (AMD EPYC).", "r²SCAN+rVV10 single point of a slab in our DFT code, 3 runs (45 to 99 atoms): 18 to 117 s each on 16 vCPUs (AMD EPYC)."]}